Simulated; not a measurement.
{"formula": "Dy2O3", "space_group": "P-3m1", "property": "band gap", "method": {"name": "HSE06, without phonons or spin–orbit coupling", "program": "our DFT code"}, "notes": ["Real 4f levels can lie within the gap, and absorb light below it.", "The remaining notes are on the crystal's structure and ground state.", "Dy is calculated as trivalent, with its 4f electrons held in the core, so their moment and levels are left out. Its PAW file is pslibrary's, regenerated with an added f projector that was set by agreement with VASP."], "caution": "The crystal's structure or ground state is in some doubt; see the notes after the results.", "values": {"band_gap_eV": 5.75, "gap_type": "indirect", "valence_top_at": "Γ", "conduction_bottom_at": "K", "least_direct_gap_eV": 5.95, "least_direct_gap_at": "Γ"}, "measured": ["Measured on Dy2O3 (Ia-3): band gap 4.9 eV (optical edge).", "Measured on Dy2O3 (Ia-3): band gap 4.9 eV.", "Measured on Dy2O3 (Ia-3): band gap 5.0 eV."], "structure": {"cell": {"a": 3.656, "c": 5.808}, "sites": [["Dy", "2d", "1/3", "2/3", 0.2491], ["O", "1a", 0, 0, 0], ["O", "2d", "1/3", "2/3", 0.6459]], "relaxed_in": "r²SCAN", "starting_structure": "a calculated one from the Open Quantum Materials Database"}, "ground_state": {"method": "r²SCAN", "program": "our DFT code", "energy_above_hull_meV_per_atom": 44, "band_gap_eV": 4.71, "magnetic_order_without_4f_moments": "none"}, "notes_on_the_results": {"notes": ["The remaining notes are on the crystal's structure and ground state.", "The crystal lies 44 meV per atom above another structure of this formula, one from the Materials Project in space group Ia-3."], "on_the_method": {"known_error": "In our tests on crystals other than halides to which it gave 4 to 6 eV, HSE06 missed 14 measured band gaps by 0.4 eV on average, nearly always too narrow, and 28 edges of absorption by as much, either way."}}, "run_times": {"this_property": ["Our DFT code, HSE06 single point with band energies (5 atoms, 100 k-points, bands at 4 k-points): 22 s on 16 vCPUs (AMD EPYC)."]}}